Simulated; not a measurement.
{"formula": "C21H16NOP", "space_group": "P-1", "property": "Bader charges", "method": {"name": "r²SCAN+rVV10, with Bader's analysis of the density", "program": "our DFT code", "known_error": "In our tests on over 100 crystals, our DFT code's and VASP's mean charges of an element differed by 0.01 e in the median, and by about 0.3 e at most, in perchlorates, where our DFT code's match a calculation with all the electrons."}, "notes": ["Sites are numbered by element in the order of the structure's list, and are given only where an element's atoms differ by 0.05 e or more.", "A Bader charge is not an oxidation state: in a salt it's usually smaller, and in an alloy it also counts how the atoms share the space.", "Our own script averages the atoms' charges, and gives any maximum of the density on a bond between two like atoms of a non-metal or metalloid to those atoms.", "The remaining notes are on the crystal's structure and ground state.", "In a crystal of molecules, the gap in r²SCAN+rVV10 was typically 35 to 45% narrower than by G₀W₀ in our tests."], "structure": {"cell": {"a": 9.019, "b": 9.707, "c": 10.463, "alpha": 116.76, "beta": 94.25, "gamma": 95.57}, "sites": [["C", "2i", 0.0286, 0.4472, 0.2767], ["C", "2i", 0.0417, 0.5783, 0.2561], ["C", "2i", 0.0686, 0.3224, 0.7059], ["C", "2i", 0.0942, 0.5899, 0.6642], ["C", "2i", 0.1152, 0.7245, 0.6418], ["C", "2i", 0.1295, 0.8644, 0.2189], ["C", "2i", 0.1655, 0.7831, 0.0788], ["C", "2i", 0.1785, 0.223, 0.9077], ["C", "2i", 0.1896, 0.355, 0.644], ["C", "2i", 0.1851, 0.1224, 0.9701], ["C", "2i", 0.2029, 0.4879, 0.623], ["C", "2i", 0.2353, 0.7539, 0.5826], ["C", "2i", 0.2453, 0.953, 0.3319], ["C", "2i", 0.2692, 0.3685, 0.9757], ["C", "2i", 0.279, 0.1669, 0.0976], ["C", "2i", 0.3144, 0.7888, 0.053], ["C", "2i", 0.3458, 0.6491, 0.539], ["C", "2i", 0.3643, 0.4126, 0.103], ["C", "2i", 0.3693, 0.3119, 0.164], ["C", "2i", 0.3944, 0.9574, 0.3061], ["C", "2i", 0.4293, 0.8749, 0.1665], ["H", "2i", 0.0316, 0.8032, 0.6714], ["H", "2i", 0.0771, 0.7137, -0.0099], ["H", "2i", 0.1135, 0.3706, 0.2464], ["H", "2i", 0.1377, 0.604, 0.2103], ["H", "2i", 0.1163, 0.0084, 0.9191], ["H", "2i", 0.2176, 0.0176, 0.4406], ["H", "2i", 0.251, 0.8551, 0.5641], ["H", "2i", 0.2761, 0.2798, 0.6126], ["H", "2i", 0.2653, 0.4488, 0.9301], ["H", "2i", 0.282, 0.0889, 0.1455], ["H", "2i", 0.3411, 0.7261, -0.0562], ["H", "2i", 0.403, 0.4469, 0.5368], ["H", "2i", 0.4324, 0.5269, 0.1555], ["H", "2i", 0.4418, 0.3462, 0.2637], ["H", "2i", 0.4822, 0.0288, 0.3949], ["H", "2i", 0.4549, 0.1205, 0.8545], ["P", "2i", 0.0605, 0.1487, 0.7335], ["O", "2i", 0.459, 0.6703, 0.4847], ["N", "2i", 0.3215, 0.5206, 0.5616]], "relaxed_in": "r²SCAN+rVV10", "starting_structure": "a measured one from the Crystallography Open Database"}, "values": {"mean_charges_e": {"C": -0.03, "H": 0.09, "P": 1.68, "O": -1.25, "N": -1.37}, "charges_of_unlike_sites_e": {"C1": -0.04, "C2": -0.02, "C3": -0.59, "C4": 0.01, "C5": -0.03, "C6": -0.62, "C7": -0.05, "C8": -0.62, "C9": -0.02, "C10": -0.05, "C11": 0.44, "C12": -0.02, "C13": -0.05, "C14": -0.04, "C15": -0.05, "C16": -0.04, "C17": 1.42, "C18": -0.04, "C19": -0.05, "C20": -0.04, "C21": -0.04, "H1": 0.07, "H2": 0.07, "H3": 0.08, "H4": 0.08, "H5": 0.04, "H6": 0.05, "H7": 0.08, "H8": 0.07, "H9": 0.06, "H10": 0.07, "H11": 0.05, "H12": 0.53, "H13": 0.06, "H14": 0.05, "H15": 0.07, "H16": 0.07}, "mean_basin_volumes_Å3": {"C": 11.2, "H": 6.5, "P": 18.5, "O": 19.1, "N": 13.7}}, "ground_state": {"method": "r²SCAN+rVV10", "program": "our DFT code", "energy_above_hull_meV_per_atom": 197, "magnetic_order": "none"}, "notes_on_the_results": {"notes": ["The basins leave out 3% of the cell, where the density is under 0.001 electrons per bohr³.", "The remaining notes are on the crystal's structure and ground state.", "Its volume ends 5% smaller than in the measured structure from which it began. The calculation leaves out thermal and zero-point expansion."]}, "run_times": {"this_property": ["Our DFT code, r²SCAN+rVV10 single point with Bader charges (80 atoms, 60 k-points): 59 s on 16 vCPUs (Intel Xeon)."]}}